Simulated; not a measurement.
{"formula": "Na3Li3MgBr8", "space_group": "R-3m", "property": "spin–orbit splittings at the band edges", "method": {"name": "r²SCAN with spin–orbit coupling", "program": "dft", "known_error": "In our tests on 11 semiconductors with no atom heavier than tellurium, r²SCAN's split-off energies were typically 5% under the measured ones (in Carrier and Wei, arXiv:cond-mat/0403409), while its gaps are usually too narrow, and its spin splittings have had only one test against measurement (Sakano et al., arXiv:1205.3005)."}, "notes": ["The bands, and so the gap, were made self-consistent with spin–orbit coupling, with no atom moved.", "The crystal has an inversion, which with time reversal keeps every level twofold, so no band's spins are split.", "The remaining notes are on the crystal's structure and ground state.", "The gap of a halide in r²SCAN+rVV10 is typically 25 to 35% too narrow, by our tests."], "caution": "Some of these results are doubtful; see the notes after them.", "values": {"r²SCAN_gap_without_the_coupling_eV": 5.29, "r²SCAN_gap_with_the_coupling_eV": 5.12, "valence_top_at": "Γ", "conduction_bottom_at": "Γ", "valence_spin_splitting_meV": 0, "valence_spin_splitting_coefficient_α_eV_Å": 0, "conduction_spin_splitting_meV": 0, "conduction_spin_splitting_coefficient_α_eV_Å": 0}, "structure": {"cell": {"a": 7.891, "c": 20.053}, "sites": [["Na", "9d", 0.5, 0, 0.5], ["Li", "9e", 0.5, 0, 0], ["Mg", "3a", 0, 0, 0], ["Br", "6c", 0, 0, 0.2566], ["Br", "18h", 0.1631, 0.8369, 0.0751]], "relaxed_in": "r²SCAN+rVV10", "starting_structure": "a calculated one from the Alexandria database"}, "ground_state": {"method": "r²SCAN+rVV10", "program": "dft", "energy_above_hull_meV_per_atom": 8, "magnetic_order": "none"}, "notes_on_the_results": {"notes": ["Without the coupling, the valence edge at Γ has three levels within 116 meV. With it, the second pair of levels there lies 73 meV lower than the first, and the third 300 meV lower. The closest fit to one threefold level has a split-off energy of 243 meV. That doesn't count as a value, since without the coupling another level lies only 166 meV beyond them, and may be among those pairs.", "Without the coupling, the conduction edge isn't a threefold level that lies clear of the other bands, so it gets no split-off energy."]}, "run_times": {"this_property": ["r²SCAN single point, 2 runs (15 atoms): 8 s (3×3×3 k-mesh) and 9 s (5×5×5 k-mesh) on 4 vCPUs (Intel Xeon).", "r²SCAN single point with band energies, 2 runs (15 atoms, 3×3×3 k-mesh): 9 s (bands at 38 k-points) and 9 s (bands at 3 k-points) on 4 vCPUs (Intel Xeon).", "r²SCAN+SOC single point with band energies (15 atoms, 3×3×3 k-mesh, with a search for the band edges over many further k-points): 5 s on 16 vCPUs (Intel Xeon).", "Together these used 3.7 vCPU-minutes."]}}